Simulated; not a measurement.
{"formula": "LaIO5", "space_group": "C2/c", "property": "band gap", "method": {"name": "HSE06, without phonons or spin–orbit coupling, but for the values that name the coupling", "program": "dft", "known_error": "In our tests on 150 semiconductors to which it gave 1 to 4 eV, HSE06 missed the measured gap by 0.3 eV on average, and was up to about 1 eV too narrow in ionic ones."}, "notes": ["The change that spin–orbit coupling makes to the gap is from HSE06 made self-consistent with it.", "Coordinates of k are in the reciprocal axes of the conventional cell."], "values": {"band_gap_eV": 3.02, "gap_type": "indirect", "valence_top_at": "Γ", "conduction_bottom_at": "zone-boundary point k = (1, 0, 0)", "least_direct_gap_eV": 3.28, "least_direct_gap_at": "zone-boundary point k = (1, 0, 0)", "band_gap_with_spin_orbit_eV": 3.04, "least_direct_gap_with_spin_orbit_eV": 3.29}, "structure": {"cell": {"a": 9.156, "b": 6.68, "c": 7.737, "beta": 115.15}, "sites": [["La", "4e", 0, 0.4611, 0.25], ["I", "4a", 0, 0, 0], ["O", "4e", 0, 0.0741, 0.25], ["O", "8f", 0.0092, 0.2766, 0.9715], ["O", "8f", 0.2185, 0.013, 0.6119]], "relaxed_in": "r²SCAN", "starting_structure": "a calculated one from the Open Quantum Materials Database"}, "ground_state": {"method": "r²SCAN", "program": "dft", "energy_above_hull_meV_per_atom": 61, "band_gap_eV": 1.9, "band_gap_with_spin_orbit_eV": 1.91, "magnetic_order": "none"}, "run_times": {"this_property": ["HSE06 single point with band energies, 2 runs (14 atoms): 11 s (18 k-points, bands at 1 k-point) and 45 s (48 k-points, bands at 3 k-points) on 16 vCPUs (Intel Xeon).", "HSE06+SOC single point with band energies (14 atoms, 18 k-points, bands at 1 k-point): 99 s on 16 vCPUs (Intel Xeon).", "Together these used 41 vCPU-minutes."]}}